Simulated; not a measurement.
{"material": "amorphous Ge₁₆Si₁₁P₆Se₆₇", "family": "infrared chalcogenide glasses", "design": {"base": "Se", "second": "Ge", "second_percent": 16, "third": "P", "third_percent": 6, "fourth": "Si", "fourth_percent": 11}, "nominal_atomic_percent": {"Ge": 16.0, "P": 6.0, "Se": 67.0, "Si": 11.0}, "method": "One cell of this glass, which learned potentials quenched from the melt and DFT then relaxed. One cell's values scatter about the glass's. The melts were cooled under a load, which was chosen to bring six trial glasses near their measured densities. So fast a quench leaves more disorder than a real glass has, and the composition may really crystallise or unmix. VASP then calculated the cells in r²SCAN+rVV10 at one k-point, without spin. A cell counts as relaxed if no force is over 0.15 eV/Å. A learned potential proposes how the ions follow a strain or a field, and directions in which it slides are pinned. That can leave one cell's modulus a fifth too high. The moduli are Voigt's averages, an upper bound. Neighbours are counted within 0.4 Å of the sum of their covalent radii but not across four-membered rings, and their means are over the atoms. The mean bond length averages each kind of bond's median. The formation energy is from the elements' crystals and molecules, whose runs had their own cutoff and k-meshes, with no correction. The electrons' responses are plain r²SCAN's. The spectrum is of independent electrons on a finer mesh, with the empty bands raised by HSE06's shift. Tauc's line is fitted where α is 100,000 to 400,000 per cm. The index is at 1550 nm, from that spectrum alone. The index leaves out the defects' absorption, below the Tauc gap or under 0.25 eV in r²SCAN. A nearly gapless cell's index can be a fifth from the others'.", "check_against_measurements": {"summary": "Against measurements on chalcogenide films and glasses, this method's mean error, and its root-mean-square error in a change, were: density 3% low and 4% (32 cases, and 1 with no value); Young's modulus 14% low and 20% (32 cases); index 7% high and 11% (18 cases); dielectric constant κ 4% high and 24% (8 cases, and 2 with no value); Tauc gap 22% low and 29% (27 cases). Over amorphous materials of all sorts, they were 1% high and 2% for 50 bond lengths, and 1% high and 13% for 53 coordination numbers. Between like materials the Tauc gap did no better than predicting no change. There were too few cases to judge dielectric constant κ. No formation energy or thermal conductivity was compared.", "properties": {"density": {"bar": "met", "least_change_taken_as_resolved": "10%"}, "Young's modulus": {"bar": "missed, with an error in a change of 20%, against a bar of 13% and 44% for predicting no change", "least_change_taken_as_resolved": "22%"}, "refractive index": {"bar": "missed, with an error in a change of 11%, against a bar of 3.5% and 22% for predicting no change", "least_change_taken_as_resolved": "13%"}, "mean bond length": {"bar": "missed, with an error in a change of 2.7% among films, against a bar of 2% and 22% for predicting no change", "least_change_taken_as_resolved": "4%"}, "mean coordination number": {"bar": "missed, with an error in a change of 13% (15% among films), against a bar of 10% and 69% for predicting no change", "least_change_taken_as_resolved": "17%"}}, "failed": {"Tauc gap, between like materials": "an error in a change of 29%, against a bar of 9% and 24% for predicting no change"}}, "atoms_in_the_cell": {"Ge": 16, "P": 6, "Se": 67, "Si": 11}, "density_g_per_cm3": 3.665, "youngs_modulus_gpa": 12.318, "mean_coordination": 2.6, "mean_bond_length_angstrom": 2.333, "formation_energy_ev_per_atom": -0.227, "static_dielectric_constant": 7.32, "refractive_index": 2.326, "tauc_gap_ev": 1.451, "bulk_modulus_gpa": 10.599, "shear_modulus_gpa": 4.715, "electronic_dielectric_constant": 5.31, "hse06_gap_between_levels_at_gamma_ev": 1.769, "failures": [], "structure_from_the_learned_potential": {"cubic_cell_side_angstrom": 14.491, "positions_angstrom": {"Ge": [[12.764, 11.949, 7.572], [12.335, 5.416, 6.484], [2.168, 3.932, 4.903], [3.916, 3.323, 12.606], [2.683, 11.212, 2.832], [7.094, 8.781, 7.37], [4.542, 10.933, 5.82], [7.767, 1.458, 7.376], [9.294, 12.533, 1.941], [4.345, 7.694, 7.315], [4.044, 14.448, 11.444], [4.422, 3.003, 2.466], [2.288, 6.655, 12.782], [1.322, 2.33, 11.516], [9.285, 4.296, 5.847], [5.462, 13.356, 8.028]], "P": [[10.096, 10.494, 6.949], [10.924, 6.62, 11.875], [10.694, 2.405, 5.539], [6.432, 11.968, 11.223], [13.862, 8.916, 11.507], [8.692, 0.371, 3.87]], "Se": [[10.421, 4.833, 10.927], [5.466, 8.808, 9.08], [14.476, 12.017, 9.208], [10.434, 1.267, 11.448], [2.02, 0.222, 5.282], [10.112, 0.933, 7.17], [6.408, 14.416, 6.156], [8.863, 5.336, 3.811], [0.535, 7.071, 11.015], [12.174, 7.113, 4.806], [12.444, 4.767, 2.266], [9.769, 0.619, 13.665], [3.609, 5.032, 1.505], [7.165, 12.085, 9.114], [13.836, 6.285, 8.082], [7.19, 3.605, 6.616], [12.917, 13.633, 5.867], [11.758, 8.288, 10.561], [3.089, 8.949, 2.38], [1.784, 3.17, 13.683], [9.407, 4.391, 0.104], [5.556, 5.008, 12.804], [3.064, 9.095, 5.901], [6.265, 6.91, 6.141], [8.125, 10.785, 0.843], [5.157, 1.268, 13.018], [2.428, 12.288, 0.743], [3.545, 8.808, 13.083], [9.06, 7.644, 12.819], [12.804, 3.057, 5.897], [10.569, 12.201, 8.467], [6.583, 3.112, 1.503], [0.888, 7.087, 0.312], [4.227, 12.055, 11.518], [3.071, 3.454, 10.385], [10.678, 1.529, 3.481], [0.397, 9.703, 9.615], [0.919, 3.21, 3.077], [4.573, 12.214, 3.835], [14.338, 14.358, 2.549], [13.67, 2.654, 10.583], [0.758, 11.167, 4.298], [10.706, 11.526, 12.483], [12.756, 2.606, 14.306], [7.167, 1.442, 9.734], [7.281, 10.014, 11.919], [1.351, 3.307, 7.043], [1.729, 14.474, 11.192], [1.658, 6.236, 5.002], [10.307, 5.292, 7.676], [4.909, 0.901, 9.265], [0.705, 10.789, 0.133], [12.472, 6.444, 13.503], [9.251, 12.675, 4.292], [8.072, 0.075, 1.676], [4.419, 3.266, 4.825], [13.316, 14.014, 12.891], [6.9, 10.656, 5.927], [12.294, 9.802, 6.71], [3.531, 12.177, 7.62], [7.58, 13.438, 12.52], [3.498, 0.903, 1.843], [11.582, 12.744, 1.414], [2.99, 6.246, 8.557], [10.31, 7.847, 1.764], [6.814, 6.96, 1.149], [9.284, 8.774, 8.251]], "Si": [[1.311, 5.598, 7.158], [10.905, 6.171, 3.18], [5.7, 5.038, 0.594], [11.682, 4.6, 0.126], [8.944, 6.615, 0.366], [8.563, 11.443, 13.203], [2.108, 8.96, 0.299], [11.304, 13.353, 13.739], [12.532, 1.612, 12.259], [1.657, 1.065, 3.194], [0.298, 13.371, 4.568]]}}, "structure_relaxed_by_dft": {"cubic_cell_side_angstrom": 14.655, "positions_angstrom": {"Ge": [[12.708, 12.109, 7.532], [12.389, 5.472, 6.415], [2.106, 4.057, 4.92], [3.9, 3.145, 12.795], [2.821, 11.367, 3.019], [7.048, 8.876, 7.625], [4.537, 11.19, 6.198], [8.047, 1.701, 7.431], [9.383, 12.621, 1.975], [4.252, 7.841, 7.558], [4.009, 14.444, 11.653], [4.444, 3.082, 2.538], [2.257, 6.742, 13.02], [1.323, 2.172, 11.683], [9.407, 4.302, 5.564], [5.647, 13.706, 8.422]], "P": [[10.084, 10.452, 6.975], [11.112, 6.65, 11.862], [10.889, 2.476, 5.281], [6.457, 12.09, 11.455], [13.909, 9.174, 11.723], [8.842, 0.304, 3.919]], "Se": [[10.506, 5.02, 10.716], [5.405, 8.899, 9.345], [14.299, 12.437, 9.228], [10.548, 1.355, 11.712], [1.911, 0.265, 5.385], [10.293, 0.905, 6.727], [6.614, 14.629, 6.504], [9.016, 5.583, 3.653], [0.696, 7.594, 11.101], [12.326, 7.21, 4.747], [12.589, 4.842, 2.191], [9.916, 0.561, 13.876], [3.671, 5.086, 1.462], [7.135, 12.039, 9.338], [13.863, 6.346, 8.081], [7.361, 3.269, 5.758], [12.922, 13.621, 5.649], [11.965, 8.364, 10.637], [3.241, 9.09, 2.587], [1.726, 3.134, 13.832], [9.58, 4.366, 14.611], [5.566, 4.843, 12.932], [2.982, 9.385, 6.263], [6.178, 7.001, 6.422], [8.235, 10.896, 0.831], [4.955, 1.089, 13.426], [2.73, 12.45, 0.91], [3.877, 8.587, 13.563], [9.239, 7.643, 12.835], [12.969, 3.181, 5.72], [10.421, 12.397, 8.188], [6.639, 3.159, 1.634], [0.856, 7.338, 0.362], [4.28, 12.056, 11.921], [3.088, 3.265, 10.548], [10.72, 1.538, 3.243], [0.226, 10.163, 9.862], [0.901, 3.271, 3.082], [4.612, 12.402, 4.151], [14.566, 14.506, 2.539], [13.818, 2.546, 10.789], [0.808, 11.317, 4.348], [10.812, 11.646, 12.627], [12.914, 2.547, 14.539], [8.155, 2.436, 9.517], [7.366, 10.157, 12.141], [1.27, 3.416, 7.048], [1.665, 14.467, 11.428], [1.658, 6.381, 5.059], [10.297, 5.274, 7.505], [5.523, 0.69, 10.085], [1.091, 10.949, 0.129], [12.708, 6.3, 13.45], [9.397, 12.755, 4.329], [8.101, 14.604, 1.75], [4.355, 3.395, 4.896], [13.45, 14.1, 13.1], [6.892, 10.778, 6.193], [12.312, 9.845, 6.937], [3.649, 12.568, 7.939], [7.635, 13.584, 12.697], [3.513, 0.964, 1.97], [11.679, 12.873, 1.442], [2.863, 6.299, 8.673], [10.509, 7.882, 1.511], [6.958, 6.928, 0.95], [9.272, 8.873, 8.453]], "Si": [[1.218, 5.706, 7.198], [11.083, 6.309, 3.065], [5.769, 4.993, 0.54], [11.848, 4.569, 0.048], [9.105, 6.594, 0.199], [8.665, 11.612, 13.369], [2.331, 9.023, 0.469], [11.422, 13.445, 13.912], [12.674, 1.55, 12.487], [1.645, 1.113, 3.28], [0.276, 13.511, 4.579]]}}, "run_times": ["melt and quench on a learned NEP in LAMMPS, and an anneal on PET-MAD-S 1.6, 6 runs (100 atoms): 958 to 1,242 s each on 4 vCPUs (AMD EPYC).", "r²SCAN+rVV10 relaxation in VASP, 6 runs (100 atoms): 321 to 1,510 s each on 16 vCPUs (AMD EPYC, Intel Xeon).", "r²SCAN response to a field in VASP, 4 runs (100 atoms): 1,529 to 4,507 s each on 16 vCPUs (AMD EPYC).", "r²SCAN+rVV10 force constants in VASP, 4 runs (100 atoms): 351 to 1,424 s each on 16 vCPUs (AMD EPYC, Intel Xeon).", "r²SCAN+rVV10 elastic constants in VASP, 6 runs (100 atoms): 840 to 1,591 s each on 16 vCPUs (AMD EPYC, Intel Xeon).", "HSE06 levels in VASP, 4 runs (100 atoms): 150 to 216 s each on 16 vCPUs (AMD EPYC).", "r²SCAN optical spectrum in VASP, 4 runs (100 atoms): 397 to 624 s each on 16 vCPUs (AMD EPYC)."]}